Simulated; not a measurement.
{"material": "amorphous Hf₇₆Y₁₈Si₆ oxide", "family": "amorphous high-κ oxides", "design": {"base": "Hf", "second": "Si", "second_percent": 6, "third": "Y", "third_percent": 18, "fourth": null, "fourth_percent": 0, "nitrogen": 0}, "nominal_atomic_percent": {"Hf": 26.12, "O": 65.64, "Si": 2.06, "Y": 6.19}, "method": "One cell of this glass, which learned potentials quenched from the melt and DFT then relaxed. One cell's values scatter about the glass's. Springs kept the hot anions from pairing. So fast a quench leaves more disorder than a real glass has, and the composition may really crystallise or unmix. VASP then calculated the cells in r²SCAN+rVV10 at one k-point, without spin. A cell counts as relaxed if no force is over 0.15 eV/Å. A learned potential proposes how the ions follow a strain or a field, and directions in which it slides are pinned. That can leave one cell's modulus a fifth too high. The moduli are Voigt's averages, an upper bound. Neighbours are counted within 1.32 times the cation's usual distance to its three nearest anions, and their means are over the cations. The mean bond length averages each kind of bond's median. The formation energy is from the elements' crystals and molecules, whose runs had their own cutoff and k-meshes, with no correction. The electrons' responses are plain r²SCAN's. The spectrum is of independent electrons on a finer mesh, with the empty bands raised by HSE06's shift. Tauc's line is fitted where α is 30,000 to 200,000 per cm, and no gap is given where it ends well below the cells' lowest transitions. The index is at 633 nm, from ε∞ in a finite field, with that spectrum's dispersion.", "check_against_measurements": {"summary": "Against measurements on dense films and bulk glasses of oxides and oxynitrides, this method's mean error, and its root-mean-square error in a change, were: density 1% low and 5% (45 cases); Young's modulus 18% low and 21% (29 cases); index 1% high and 3% (34 cases); dielectric constant κ 3% low and 37% (76 cases); Tauc gap 13% low and 23% (31 cases, and 1 with no value). Over amorphous materials of all sorts, they were 1% high and 2% for 50 bond lengths, and 1% high and 13% for 53 coordination numbers. No formation energy or thermal conductivity was compared.", "properties": {"density": {"bar": "met", "least_change_taken_as_resolved": "12%"}, "Young's modulus": {"bar": "missed, with an error in a change of 21% (23% among films), against a bar of 11% and 64% for predicting no change", "least_change_taken_as_resolved": "26%"}, "refractive index": {"bar": "missed, with an error in a change of 4.1% among films, against a bar of 3.5% and 19% for predicting no change", "least_change_taken_as_resolved": "7%"}, "dielectric constant κ": {"bar": "missed, with an error in a change of 37% (45% among films), against a bar of 15% and 90% for predicting no change", "least_change_taken_as_resolved": "57%"}, "Tauc gap": {"bar": "missed, with an error in a change of 23%, against a bar of 9% and 39% for predicting no change", "least_change_taken_as_resolved": "26%"}, "mean bond length": {"bar": "missed, with an error in a change of 2.7% among films, against a bar of 2% and 22% for predicting no change", "least_change_taken_as_resolved": "4%"}, "mean coordination number": {"bar": "missed, with an error in a change of 13% (15% among films), against a bar of 10% and 69% for predicting no change", "least_change_taken_as_resolved": "17%"}}}, "atoms_in_the_cell": {"Hf": 26, "O": 65, "Si": 2, "Y": 6}, "density_g_per_cm3": 8.469, "youngs_modulus_gpa": 150.058, "mean_coordination": 6.382, "mean_bond_length_angstrom": 2.129, "formation_energy_ev_per_atom": -3.729, "static_dielectric_constant": 18.818, "refractive_index": 2.054, "tauc_gap_ev": 5.509, "bulk_modulus_gpa": 127.832, "shear_modulus_gpa": 57.522, "electronic_dielectric_constant": 4.102, "hse06_gap_between_levels_at_gamma_ev": 5.448, "failures": [], "structure_from_the_learned_potential": {"cubic_cell_side_angstrom": 10.751, "positions_angstrom": {"Hf": [[1.982, 6.465, 3.871], [6.695, 6.86, 1.303], [0.577, 7.105, 8.242], [2.835, 1.322, 3.417], [4.338, 8.29, 9.327], [6.154, 2.086, 1.213], [4.568, 4.396, 3.091], [7.107, 10.171, 10.313], [4.966, 8.563, 4.543], [9.122, 4.574, 0.137], [9.591, 10.032, 7.886], [0.799, 3.797, 2.439], [7.118, 5.78, 4.68], [10.619, 1.023, 5.021], [2.496, 6.725, 0.863], [4.072, 9.675, 1.793], [1.923, 3.801, 5.99], [7.861, 2.398, 8.846], [9.666, 7.964, 0.058], [0.844, 9.412, 2.983], [1.532, 10.065, 10.48], [6.499, 10.225, 6.751], [9.424, 4.276, 6.698], [4.348, 0.964, 9.247], [3.859, 6.316, 6.676], [5.989, 2.691, 6.364]], "O": [[2.862, 3.271, 2.586], [1.532, 10.563, 4.589], [6.176, 3.501, 8.285], [7.635, 0.368, 8.279], [4.575, 1.103, 2.049], [1.435, 1.196, 9.733], [5.625, 4.041, 4.941], [5.114, 6.555, 8.301], [4.973, 7.159, 0.192], [2.97, 2.288, 5.196], [8.986, 6.357, 1.084], [6.507, 1.047, 5.386], [6.225, 1.384, 10.002], [8.523, 4.26, 4.63], [0.183, 9.205, 1.052], [3.995, 10.212, 3.826], [9.188, 10.71, 5.965], [10.709, 2.858, 5.88], [8.06, 7.187, 3.798], [9.848, 1.419, 8.607], [9.094, 1.815, 3.948], [3.795, 2.718, 9.817], [0.076, 8.451, 6.79], [6.306, 5.526, 2.818], [5.068, 1.117, 7.447], [1.163, 5.812, 2.05], [0.911, 4.692, 4.302], [6.82, 9.335, 4.882], [9.154, 4.107, 8.788], [6.156, 8.99, 8.803], [3.156, 4.629, 7.498], [9.414, 3.824, 2.222], [1.438, 2.78, 7.811], [0.478, 9.184, 9.093], [2.19, 10.712, 1.738], [3.625, 6.006, 2.569], [7.988, 2.808, 6.79], [8.199, 5.916, 6.51], [4.688, 9.331, 6.492], [0.414, 7.778, 4.065], [7.869, 3.021, 0.1], [3.118, 5.394, 10.341], [5.199, 3.854, 1.209], [8.992, 9.732, 9.844], [0.835, 1.887, 3.253], [2.681, 7.56, 7.939], [0.817, 6.841, 10.302], [8.09, 8.768, 7.133], [0.431, 5.377, 7.156], [5.468, 8.388, 2.54], [3.134, 10.1, 8.778], [7.631, 8.464, 0.619], [3.041, 7.731, 5.259], [4.906, 10.092, 10.685], [9.744, 10.035, 3.576], [0.318, 3.856, 0.356], [9.404, 7.072, 9.0], [0.789, 0.347, 7.114], [7.048, 2.66, 2.931], [3.218, 5.183, 5.018], [7.257, 0.313, 1.418], [7.111, 5.694, 10.327], [2.892, 8.621, 0.102], [5.555, 6.792, 5.537], [2.518, 8.208, 2.544]], "Si": [[8.507, 3.203, 3.406], [0.677, 1.467, 8.296]], "Y": [[9.231, 8.411, 5.112], [5.131, 4.72, 9.834], [2.367, 9.504, 6.605], [7.35, 6.985, 8.245], [1.945, 3.789, 9.635], [7.635, 0.23, 3.588]]}}, "structure_relaxed_by_dft": {"cubic_cell_side_angstrom": 10.713, "positions_angstrom": {"Hf": [[1.959, 6.427, 3.866], [6.76, 6.874, 1.392], [0.579, 7.074, 8.21], [2.837, 1.292, 3.386], [4.334, 8.249, 9.319], [6.142, 2.088, 1.201], [4.518, 4.359, 3.099], [7.084, 10.163, 10.259], [4.952, 8.523, 4.547], [9.082, 4.59, 0.124], [9.563, 9.995, 7.848], [0.792, 3.769, 2.4], [7.084, 5.739, 4.634], [10.566, 0.998, 5.001], [2.458, 6.706, 0.87], [4.078, 9.621, 1.78], [1.946, 3.76, 5.95], [7.829, 2.417, 8.8], [9.629, 7.97, 0.036], [0.826, 9.358, 2.992], [1.52, 10.036, 10.455], [6.476, 10.185, 6.757], [9.396, 4.263, 6.635], [4.285, 0.987, 9.24], [3.861, 6.292, 6.662], [5.907, 2.677, 6.348]], "O": [[2.83, 3.242, 2.548], [1.538, 10.518, 4.572], [6.135, 3.52, 8.242], [7.612, 0.389, 8.255], [4.557, 1.08, 2.036], [1.382, 1.19, 9.715], [5.623, 4.057, 4.94], [5.106, 6.532, 8.284], [5.014, 7.175, 0.222], [3.077, 2.288, 5.156], [8.973, 6.367, 1.109], [6.471, 1.045, 5.384], [6.177, 1.397, 9.953], [8.52, 4.252, 4.595], [0.189, 9.152, 1.068], [3.989, 10.162, 3.817], [9.113, 10.664, 5.943], [10.686, 2.829, 5.872], [7.938, 7.175, 3.647], [9.805, 1.464, 8.527], [9.053, 1.79, 3.928], [3.734, 2.749, 9.787], [0.072, 8.414, 6.763], [6.244, 5.466, 2.797], [5.028, 1.102, 7.447], [1.132, 5.785, 2.057], [0.904, 4.648, 4.292], [6.81, 9.283, 4.9], [9.116, 4.128, 8.735], [6.137, 8.979, 8.763], [3.173, 4.598, 7.456], [9.373, 3.805, 2.196], [1.548, 2.698, 7.739], [0.462, 9.103, 9.091], [2.186, 10.658, 1.739], [3.588, 5.966, 2.555], [7.933, 2.837, 6.749], [8.258, 5.984, 6.401], [4.662, 9.283, 6.485], [0.388, 7.724, 4.076], [7.829, 3.023, 0.092], [3.129, 5.438, 10.266], [5.142, 3.814, 1.215], [8.991, 9.764, 9.817], [0.83, 1.871, 3.266], [2.669, 7.523, 7.919], [0.803, 6.786, 10.263], [8.066, 8.729, 7.139], [0.479, 5.303, 7.169], [5.488, 8.366, 2.554], [3.093, 10.068, 8.769], [7.625, 8.466, 0.578], [3.037, 7.689, 5.243], [4.881, 10.062, 10.638], [9.701, 9.987, 3.583], [0.329, 3.858, 0.329], [9.368, 7.035, 8.966], [0.764, 0.311, 7.093], [7.001, 2.665, 2.933], [3.221, 5.156, 4.991], [7.218, 0.309, 1.417], [7.121, 5.675, 10.337], [2.88, 8.588, 0.115], [5.564, 6.762, 5.54], [2.501, 8.162, 2.55]], "Si": [[8.475, 3.177, 3.384], [0.681, 1.462, 8.253]], "Y": [[9.147, 8.327, 5.094], [5.133, 4.718, 9.847], [2.366, 9.465, 6.582], [7.331, 6.932, 8.209], [1.915, 3.874, 9.52], [7.58, 0.21, 3.589]]}}, "run_times": ["melt and quench on the learned potential PET-MAD-S 1.6 (with VASP's single points, to correct its pressure), 6 runs (99 atoms): 6,061 to 10,644 s each on 4 vCPUs (AMD EPYC).", "r²SCAN+rVV10 relaxation in VASP, 6 runs (99 atoms): 256 to 826 s each on 16 vCPUs (AMD EPYC, Intel Xeon).", "r²SCAN response to a field in VASP, 4 runs (99 atoms): 1,129 to 1,822 s each on 16 vCPUs (AMD EPYC, Intel Xeon).", "r²SCAN+rVV10 force constants in VASP, 4 runs (99 atoms): 522 to 1,160 s each on 16 vCPUs (AMD EPYC, Intel Xeon).", "r²SCAN+rVV10 elastic constants in VASP, 6 runs (99 atoms): 794 to 1,313 s each on 16 vCPUs (AMD EPYC, Intel Xeon).", "HSE06 levels in VASP, 4 runs (99 atoms): 182 to 352 s each on 16 vCPUs (AMD EPYC, Intel Xeon).", "r²SCAN optical spectrum in VASP, 4 runs (99 atoms): 310 to 835 s each on 16 vCPUs (AMD EPYC)."]}